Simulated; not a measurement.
{"formula": "La4Sn2N", "space_group": "I4/mmm", "property": "plasma frequency and Fermi velocity", "method": {"name": "r²SCAN", "program": "The DFT code and BoltzTraP2 26.3.1", "known_error": "In our tests on 28 metals, its plasma frequencies missed the measured ones by 13% in the median and were mostly too high, most of all in the magnets Fe and FeSn, at 1.7 and 2.6 times the measured."}, "notes": ["BoltzTraP2 interpolated the bands from 244 irreducible k-points. The sums over the Fermi surface are at 300 K, without spin–orbit coupling. The plasma frequency is Drude's, unscreened. All electrons are taken to have one mean free path λ, which isn't calculated. Correlations that make electrons heavier are left out."], "structure": {"cell": {"a": 4.999, "c": 17.006}, "sites": [["La", "4c", 0, 0.5, 0], ["La", "4e", 0, 0, 0.1659], ["Sn", "4e", 0, 0, 0.3601], ["N", "2a", 0, 0, 0]], "relaxed_in": "r²SCAN", "starting_structure": "a calculated one from the Alexandria database"}, "values": {"plasma_frequency_eV": 2.22, "rms_fermi_velocity_1e5_m_per_s": 2.98, "resistivity_times_mean_free_path_1e-16_ohm_m2": 31.9, "lowest_plasma_frequency_eV": 2.2, "highest_plasma_frequency_eV": 2.23, "resistivity_times_mean_free_path_along_best_axis_1e-16_ohm_m2": 30.3, "resistivity_times_mean_free_path_along_worst_axis_1e-16_ohm_m2": 32.8}, "ground_state": {"method": "r²SCAN", "program": "dft", "energy_above_hull_meV_per_atom": 30, "magnetic_order": "none"}, "notes_on_the_results": {"notes": ["The plasma frequency is 2.23 eV in the ab plane and 2.20 along c, with a root mean square of 2.22. On their own k-mesh, these sums have 0.65 states per eV and atom at the Fermi level.", "The resistivity times λ is 32.8 × 10⁻¹⁶ Ω m² in the ab plane and 30.3 along c, with a harmonic mean of 31.9."]}, "run_times": {"this_property": ["r²SCAN single point with band energies, 2 runs (7 atoms, 243 k-points): 14 s (bands at 46 k-points) and 17 s (bands at 108 k-points) on 4 vCPUs (AMD EPYC).", "r²SCAN single point with band energies, 3 runs (7 atoms, 243 k-points): from 9 s (bands at 244 k-points) to 15 s (bands at 320 k-points) on 16 vCPUs (AMD EPYC), summing to 39 s.", "BoltzTraP2, band interpolation and Boltzmann transport, 3 runs (7 atoms, 8 bands): from 3 s (46 irreducible k-points) to 4 s (244 irreducible k-points) on 4 vCPUs (AMD EPYC), summing to 11 s.", "Together these used 13 vCPU-minutes."]}}